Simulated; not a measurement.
{"formula": "SrIrGa3Al", "space_group": "Pmma", "property": "optical response and colour of a metal", "method": {"name": "r²SCAN", "program": "dft", "known_error": "In our tests on 21 metals, its reflectance near 633 nm missed the measured one by 4 percentage points in the median, but by 19 to 28 in copper, TiN and AuAl₂, and in an earlier test by 38 in VN."}, "notes": ["The spectrum is that of independent particles, without local fields or spin–orbit coupling. The free electrons' damping isn't calculated, but taken as 0.1 eV. The transitions between bands are smeared by 0.1 eV, and their lifetimes, which would smooth peaks and dips, are left out.", "A reflectance is a flat surface's at normal incidence, and the colour is that of its mirror reflection in daylight. They and ε are means over polarisations. The film is free-standing and has that mean ε, and the sunlight is AM1.5G. The sphere is far smaller than the wavelength, and a value for a range is a mean over photon energy.", "The lowest plasmon is taken as the first energy at which ε₁ rises through zero with an ε₂ under 2, or under 5 if that zero is sharp. The strongest peak of energy loss can lie far higher. Over 8 eV ε₁ often grazes zero, so the plasmon can be many eV wide, and another zero could have counted. Its energy hasn't been tested against measurement."], "values": {"unscreened_plasma_energy_of_free_electrons_eV": 3.88, "least_unscreened_plasma_energy_over_polarisations_eV": 3.2, "polarisation_of_plasmon_and_onset": "along b", "lowest_plasmon_eV": 14.22, "interband_onset_eV": null, "reflectance_percent": {"450 nm": 56, "550 nm": 54, "633 nm": 56, "650 nm": 57}, "permittivity_at_633_nm": {"ε1": 2.1, "ε2": 29}, "interband_ε2": {"0.5 eV": 18, "0.75 eV": 13, "1 eV": 14, "1.25 eV": 16, "1.5 eV": 20, "2 eV": 26, "3 eV": 16, "5 eV": 8.5}, "colour_CIELAB": {"L*": 79, "a*": 0, "b*": -1, "C*": 1}, "sunlight_absorbed_by_an_opaque_piece_percent": 47, "daylight_through_a_10_nm_film_percent": 19, "width_of_hyperbolic_range_eV": 0.0, "absorption_of_a_small_sphere_in_water_um2_per_um3": {"400 to 700 nm": 12, "700 to 1350 nm": 4.5}, "mean_interband_ε2_from_800_to_2500_nm": 16}, "structure": {"cell": {"a": 7.876, "b": 4.073, "c": 7.289}, "sites": [["Sr", "2e", 0.25, 0, 0.3924], ["Ir", "2e", 0.25, 0, 0.8208], ["Ga", "2f", 0.25, 0.5, 0.0588], ["Ga", "4j", 0.0646, 0.5, 0.7126], ["Al", "2a", 0, 0, 0]], "relaxed_in": "r²SCAN", "starting_structure": "a calculated one from the Open Quantum Materials Database"}, "ground_state": {"method": "r²SCAN", "program": "dft", "energy_above_hull_meV_per_atom": 106, "magnetic_order": "none"}, "notes_on_the_results": {"notes": ["The free electrons' plasma energy is 3.88 eV (3.9 along a, 4.4 along b and 3.2 along c). The plasmon is given for light polarised along b, where the crystal conducts best. That polarisation's ε₁ first rises through zero at 1.13 eV, but with an ε₂ of 11 that is too damped to count as a plasmon. The lowest zero that is sharp, or has little loss, is the plasmon at 14.22 eV.", "Up to 8 eV, the mean ε₂ of the transitions between bands has a local peak of 33 at 1.8 eV. For light polarised along b, the ε₂ of the transitions between bands is already over 1 at 0.3 eV, the lowest energy that is looked at, so no onset is given. A clear window, in which it stays under 1 just above the plasmon, is looked for only where the plasmon lies under 5 eV.", "At 633 nm, by axis, ε is 3.1 + 31i along a, 5.8 + 16i along b and −2.6 + 40i along c. Depending on the polarisation, it reflects 59% along a, 46% along b and 65% along c, a contrast of 19 points.", "The absorption of a small sphere of it in water has no strong, clear peak between 0.5 and 5 eV, but rises to 60 μm² per μm³ by 5 eV. The sphere's plasmon needs ε₁ near −3.5 and a small ε₂.", "From 1.93 eV to 3.34 eV, ε₁ is negative for one polarisation and positive for another, and that is the widest of several such stretches. But to count as hyperbolic it has to be larger in size than ε₂ in both, and no such range is 0.05 eV wide. Within that stretch it comes nearest at 2.39 eV, where ε is 3.9 + 26i along a, 7.9 + 19i along b and −9.5 + 23i along c."]}, "run_times": {"this_property": ["r²SCAN single point with independent-particle optics (12 atoms, 270 k-points, 135-point k-mesh for the optics, 158 bands, k·p interpolation between the k-points): 80 s on 4 vCPUs (AMD EPYC)."]}}